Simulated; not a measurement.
{"formula": "PbCdO3", "space_group": "R-3", "property": "band gap", "method": {"name": "HSE06, without phonons or spin–orbit coupling, but for the values that name the coupling", "program": "dft", "known_error": "In our tests on 31 oxides and halides of Zn, Cd, Ga, In, Ge, Sn or Sb, HSE06's gap was nearly always narrower than the measured one, by 0.55 eV on average."}, "notes": ["The change that spin–orbit coupling makes to the gap is from HSE06 made self-consistent with it."], "values": {"band_gap_eV": 1.14, "gap_type": "direct", "valence_top_at": "Γ", "conduction_bottom_at": "Γ", "least_direct_gap_eV": 1.14, "band_gap_with_spin_orbit_eV": 1.13, "least_direct_gap_with_spin_orbit_eV": 1.13}, "structure": {"cell": {"a": 5.679, "c": 15.037}, "sites": [["Pb", "6c", 0, 0, 0.1474], ["Cd", "6c", 0, 0, 0.364], ["O", "18f", 0.0171, 0.3034, 0.7531]], "relaxed_in": "r²SCAN", "starting_structure": "a calculated one from the Open Quantum Materials Database"}, "ground_state": {"method": "r²SCAN", "program": "dft", "energy_above_hull_meV_per_atom": 0, "band_gap_eV": 0.29, "band_gap_with_spin_orbit_eV": 0.29, "magnetic_order": "none"}, "notes_on_the_results": {"notes": ["The coupling changes the ground state's gap by at most a third, and on average narrows its direct gaps by under a third of the least one, so the bands are taken not to be inverted by it."]}, "run_times": {"this_property": ["HSE06 single point with band energies (10 atoms, 5×5×5 k-mesh, bands at 5 k-points): 26 s on 16 vCPUs (Intel Xeon).", "HSE06+SOC single point (10 atoms, 5×5×5 k-mesh): 2.4 min on 16 vCPUs (Intel Xeon).", "Together these used 46 vCPU-minutes."]}}